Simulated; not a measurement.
{"formula": "HfTiNi2", "space_group": "P2_1/m", "property": "Bader charges", "method": {"name": "r²SCAN, with Bader's analysis of the density", "program": "our DFT code", "known_error": "In our tests on over 100 crystals, our DFT code's and VASP's mean charges of an element differed by 0.01 e in the median, and by about 0.3 e at most, in perchlorates, where our DFT code's match a calculation with all the electrons."}, "notes": ["Sites are numbered by element in the order of the structure's list, and are given only where an element's atoms differ by 0.05 e or more.", "A Bader charge is not an oxidation state: in a salt it's usually smaller, and in an alloy it also counts how the atoms share the space.", "Our own script averages the atoms' charges, and gives any maximum of the density on a bond between two like atoms of a non-metal or metalloid to those atoms.", "Electrons between the atoms, as in an electride, count as an atom's unless the density has a maximum there.", "The values leave out spin–orbit coupling."], "structure": {"cell": {"a": 5.142, "b": 4.001, "c": 6.184, "beta": 111.92}, "sites": [["Hf", "2e", 0.2199, 0.25, 0.4179], ["Ti", "2e", 0.2198, 0.25, 0.9202], ["Ni", "2e", 0.6636, 0.25, 0.2756], ["Ni", "2e", 0.6744, 0.25, 0.8239]], "relaxed_in": "r²SCAN", "starting_structure": "a calculated one from the Alexandria database"}, "values": {"mean_charges_e": {"Hf": 1.49, "Ti": 1.33, "Ni": -1.41}, "charges_of_unlike_sites_e": {"Ni1": -1.44, "Ni2": -1.38}, "mean_basin_volumes_Å3": {"Hf": 14.2, "Ti": 10.4, "Ni": 17.2}}, "ground_state": {"method": "r²SCAN", "program": "our DFT code", "energy_above_hull_meV_per_atom": 1, "magnetic_order": "none"}, "run_times": {"this_property": ["Our DFT code, r²SCAN single point with Bader charges (8 atoms, 720 k-points): 24 s on 16 vCPUs (AMD EPYC)."]}}